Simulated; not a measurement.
{"formula": "Bi3Te2S", "space_group": "P-3m1", "property": "dilute substitutional solute", "of": {"solute": "B", "on_the_site_of": "S"}, "method": {"name": "r²SCAN+rVV10 supercell, relaxed in a fixed cell and corrected for its strain", "program": "dft", "known_error": "In pure non-magnetic metals, plain r²SCAN missed 22 measured heats of solution by 0.13 eV on average and up to 0.5, 32 changes of volume by 0.6 Å³ and up to 3.8, with transition metals' the worst, and 18 bindings with a vacancy by 0.07 eV and up to 0.2, and all three heats at saturation were 0.3 to 0.7 eV too high; no compound was checked."}, "notes": ["One atom of B took the place of one of S in a supercell of 84 atoms that repeats every 11.4 Å, and the atoms were relaxed in the fixed cell.", "The values leave out spin–orbit coupling.", "The remaining notes are on the crystal's structure and ground state.", "The ground state's two gaps alone don't show whether spin–orbit coupling has inverted the bands."], "caution": "Some of these results are doubtful; see the notes after them.", "structure": {"cell": {"a": 4.317, "c": 24.045}, "sites": [["Bi", "2c", 0, 0, 0.1038], ["Bi", "2d", "1/3", "2/3", 0.2764], ["Bi", "2d", "1/3", "2/3", 0.5354], ["Te", "2c", 0, 0, 0.3502], ["Te", "2d", "1/3", "2/3", 0.8092], ["S", "2d", "1/3", "2/3", 0.0529]], "relaxed_in": "r²SCAN+rVV10", "starting_structure": "a calculated one from the Materials Project"}, "values": {"replaces": "S", "heat_of_solution_from_its_element_eV": 3.34, "chemical_potential_of_the_replaced_atom_for_that_heat_from_its_element_eV": -0.75, "heat_of_solution_at_saturation_eV": 3.58, "change_of_volume_Å3_per_solute_atom": -9.7}, "ground_state": {"method": "r²SCAN+rVV10", "program": "dft", "energy_above_hull_meV_per_atom": 53, "magnetic_order": "none"}, "notes_on_the_results": {"notes": ["Its heat of solution on S is 3.34 eV, counted from α-rhombohedral B (space group R-3m). By these energies the host lies above a mixture of other phases, and so can't grow in equilibrium. The conditions that those would set stand in for its growth, with a chemical potential, counted from the element at 0 K, of −0.75 eV for S. At saturation the heat on S is 3.58 eV, with chemical potentials, counted from the elements at 0 K, of −0.24 eV for B and −0.75 eV for S, in equilibrium with solid Bi₂S₃ from the Materials Project, solid Bi₄Te₃ from the Materials Project, solid Bi₂Te₂S from the Materials Project and solid B₆S from our own calculations. That heat depends on how stable solid B₆S really is, for which only a predicted structure was used. The higher the heat at saturation, the less dissolves there. The other elements' sites weren't calculated, and may be cheaper. The host lies 53 meV per atom above its competing phases of other formulas, and is taken as level with them for the chemical potentials, which is a convention: setting them by the host and some of those phases could move a heat by many times that much.", "Relaxing moves the nearest atoms: 3 Bi by 0.15 Å inwards. The B ends 0.42 Å off the site, and as nearest neighbours has 3 Bi at 2.48 Å. By the cell's stress and the host's bulk modulus, each atom of B would shrink the crystal by 9.7 Å³, or 30% of a mean atom's volume. This state has no moments, and no run started with one on the solute.", "No site between the atoms was calculated. The cell was relaxed again after the B had been pushed 0.3 Å off its place, so that no symmetry could hold it. That gained no more than 0.02 eV. A lower form may still have been missed. Zero-point motion and the entropy of vibrations are left out.", "Only the neutral solute was calculated. The host's bands only touch or overlap slightly, so the real crystal may have a gap, and a charged solute may then cost less.", "The remaining notes are on the crystal's structure and ground state.", "Another structure of this formula, one built by analogy with a form of Bi₃Te₂Se, in space group P-3m1 too but with its atoms arranged differently, lies 48 meV per atom below the crystal.", "The ground state's bands, in r²SCAN+rVV10, touch or overlap only slightly, and that functional can close a real gap."]}, "run_times": {"this_property": ["Choice of a supercell: 1 s on 16 vCPUs (AMD EPYC).", "r²SCAN+rVV10 single point (12 atoms, 168 k-points): 24 s on 16 vCPUs (AMD EPYC).", "r²SCAN+rVV10 single point, 4 runs: from 18 s (12 atoms, 168 k-points) to 3.5 min (84 atoms, 24 k-points) on 16 vCPUs (AMD EPYC), summing to 5.8 min.", "r²SCAN+rVV10 relaxation in a fixed cell, 3 runs (84 atoms, 4 k-points): from 84 s (7 steps) to 1.7 min (8 steps) on 16 vCPUs (AMD EPYC), summing to 4.7 min.", "Together these used 2.9 vCPU-hours.", "Its runs, timed or not, include those on the perfect crystal, but not any shared ones behind its elements' energies and its competing phases."]}}